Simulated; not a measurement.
{"formula": "TiVS3", "space_group": "P2_1/m", "property": "electric field gradients and quadrupole couplings", "method": {"name": "r²SCAN", "program": "dft", "known_error": "In our tests on 74 crystals, none a known magnet or with a U, 83 quadrupole couplings lay typically 10% from the measured ones, but small ones can be far off, and in four salts with nearly degenerate d orbitals Fe's Mössbauer splittings were mostly 1.6 to 3 times too large."}, "notes": ["The gradients are for atoms at rest. Vzz is the tensor's principal value of largest size. A coupling is the size of eQVzz/h, for the isotope's tabulated quadrupole moment Q (Stone, IAEA, INDC(NDS)-0833, 2021). A site's number counts its element's sites in the structure's order.", "The gradients are those of the magnetic state, whose order, uneven filling of the orbitals or slight distortion can give a site a gradient or an asymmetry that the structure's symmetry forbids. Where it makes a site's atoms differ, the largest is given. An NQR line leaves out the hyperfine field of that order, which would split it.", "The remaining notes are on the crystal's structure and ground state.", "Without a U, r²SCAN can turn an insulating sulfide or selenide with moments into a metal, as r²SCAN did GaV₄S₈ in our tests, though most such metals had no gap in HSE06 either.", "r²SCAN can give a metal moments that are too large, or that the real one lacks, and can choose the wrong order."], "caution": "Some of these results are doubtful; see the notes after them.", "values": {"sites": {"Ti": {"Vzz_1e21_V_per_m2": -2.77, "asymmetry": 0.12, "isotope": "49Ti", "quadrupole_coupling_size_MHz": 16.6, "highest_NQR_line_MHz": 3.54}, "V": {"Vzz_1e21_V_per_m2": 2.61, "asymmetry": 0.79, "Vzz_axis": "at 27° to its shortest bond (to S)", "isotope": "51V", "quadrupole_coupling_size_MHz": 3.28, "highest_NQR_line_MHz": 0.656}, "S1": {"Vzz_1e21_V_per_m2": -1.96, "asymmetry": 0.0, "isotope": "33S", "quadrupole_coupling_size_MHz": 3.29, "highest_NQR_line_MHz": 1.64}, "S2": {"Vzz_1e21_V_per_m2": -3.69, "asymmetry": 0.06, "isotope": "33S", "quadrupole_coupling_size_MHz": 6.2, "highest_NQR_line_MHz": 3.1}, "S3": {"Vzz_1e21_V_per_m2": 2.08, "asymmetry": 0.08, "isotope": "33S", "quadrupole_coupling_size_MHz": 3.49, "highest_NQR_line_MHz": 1.75}}}, "structure": {"cell": {"a": 6.054, "b": 3.433, "c": 8.708, "beta": 103.97}, "sites": [["Ti", "2e", 0.2243, 0.25, 0.4926], ["V", "2e", 0.3828, 0.25, 0.8603], ["S", "2e", 0.5317, 0.25, 0.3367], ["S", "2e", 0.752, 0.25, 1.0023], ["S", "2e", 0.9875, 0.25, 0.6771]], "relaxed_in": "r²SCAN", "starting_structure": "a calculated one from the Alexandria database"}, "ground_state": {"method": "r²SCAN", "program": "dft", "energy_above_hull_meV_per_atom": 52, "magnetic_order": "antiferromagnetic"}, "notes_on_the_results": {"notes": ["By Löwdin's projections, V's d orbitals hold 3.75 electrons, and dxy + dx²−y² − (dxz + dyz)/2 − dz² is +0.20, with z along the axis of Vzz. These counts move charge from anions to cations, so they compare only between sites with like neighbours, and to about 0.03 electron. A positive imbalance makes Vzz more positive, but uneven p orbitals, which aren't counted, often outweigh it.", "At Ti, S1, S2 and S3, a coarser mesh of k-points may change the gradient by up to a quarter, or by 0.04 × 10²¹ V/m² where it is small."]}, "run_times": {"this_property": ["r²SCAN single point with electric field gradients, 2 runs (20 atoms, spin-polarised): 33 s (240 k-points) and 57 s (540 k-points) on 16 vCPUs (AMD EPYC).", "r²SCAN single point (20 atoms, 288 k-points, spin-polarised): 54 s on 16 vCPUs (AMD EPYC).", "Together these used 38 vCPU-minutes."]}}